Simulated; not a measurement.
{"formula": "CoMn2SiO4", "space_group": "Cm", "property": "effective masses", "method": {"name": "r²SCAN+U without spin–orbit coupling or phonons, as the bare bands' conductivity masses, averaged over each edge's carriers at 300 K", "program": "The DFT code and BoltzTraP2 26.3.1"}, "notes": ["A carrier's mass is the harmonic mean over directions.", "The distance to the next band is the least at one k-point, among the states within 0.1 eV of the edge.", "The moments are held in their order, which a real crystal may have lost at 300 K. Another order, even of nearly the same energy, can halve or double a heavy mass.", "These masses can depend strongly on the U, and with the same U two codes differed by a quarter in one of our tests. Real carriers in such a crystal may hop as small polarons, which are left out.", "The remaining notes are on the crystal's structure and ground state.", "In our tests on oxides, the gap in r²SCAN with a U missed measured ones by 0.5 eV on average, and was about as often too wide as too narrow.", "r²SCAN+U can choose the wrong magnetic order, or give one to a crystal that really has none."], "caution": "Some of these results are doubtful; see the notes after them.", "structure": {"cell": {"a": 7.141, "b": 6.861, "c": 5.102, "beta": 128.57}, "sites": [["Co", "2a", 0, 0, 0], ["Mn", "4b", 0.0754, 0.2159, 0.6561], ["Si", "2a", 0.5806, 0, 0.1504], ["O", "2a", 0.5943, 0, 0.4814], ["O", "2a", 0.8579, 0, 0.2771], ["O", "4b", 0.4464, 0.1927, 0.9133]], "relaxed_in": "r²SCAN+U (U = 2.3 eV on Co and 1.7 eV on Mn)", "starting_structure": "a calculated one from the Alexandria database"}, "values": {"electron_mass_mₑ": 0.93, "electron_masses_by_direction_mₑ": {"along b": 0.71, "at 13° from the normal to the ab plane": 0.92, "at 13° from a": 1.4}, "electron_density_of_states_mass_mₑ": 0.87, "effective_density_of_conduction_states_at_300_K_per_cm3": 2e+19, "distance_to_the_next_conduction_band_of_its_spin_eV": 1.16, "hole_mass_mₑ": 3.4, "hole_masses_by_direction_mₑ": {"along b": 1.4, "at 7° from a": 7.8, "at 7° from the normal to the ab plane": 19}, "hole_density_of_states_mass_mₑ": 7.8, "effective_density_of_valence_states_at_300_K_per_cm3": 5.5e+20, "distance_to_the_next_valence_band_of_its_spin_eV": 0.34}, "ground_state": {"method": "r²SCAN+U", "program": "dft", "energy_above_hull_meV_per_atom": 372, "magnetic_order": "antiferromagnetic"}, "notes_on_the_results": {"notes": ["The gap of these bands, 0.74 eV, is well under HSE06's, 1.40, but HSE06 can overstate the gaps of such compounds, so either may be the nearer.", "The magnetic cell is twice as large as the crystal's primitive cell. That folds the bands, so the next band can be the same one, brought from another wavevector.", "The remaining notes are on the crystal's structure and ground state.", "The crystal's relaxation began in space group Fmm2 with 8 atoms in the primitive cell, and didn't keep that symmetry.", "The lowest calculated mixture of competing phases rests on the fitted energy of Co, with which that metal's compounds are usually off by 0.1 eV for each of its atoms, and seldom by over 0.3. Alloys and other metal-rich compounds of Co are left out in r²SCAN+U, and one of them might lower the mixture.", "The pattern of the opposed spins is in doubt, since the order that was lowest in rougher runs seems to lack a change of structure by which the ground state gained.", "Against the structure on which the magnetic orders were first compared, the lowest one's relaxation strains the crystal by up to 5.1% and shifts atoms by up to 0.46 Å."], "on_the_method": {"known_error": "We have no test on magnets or on bands as narrow as its holes', whose masses depend strongly on the functional and the U, and whose real carriers often hop as small polarons."}}, "run_times": {"this_property": ["r²SCAN+U single point with band energies, 5 runs (16 atoms, 192 k-points, spin-polarised): from 27 s (bands at 86 k-points) to 81 s (bands at 320 k-points) on 16 vCPUs (AMD EPYC), summing to 5.0 min.", "BoltzTraP2, band interpolation and Boltzmann transport (16 atoms, 8 bands, 594 irreducible k-points): 8 s on 4 vCPUs (Intel Xeon).", "Together these used 81 vCPU-minutes."]}}